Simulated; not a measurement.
{"formula": "LaMgPt2Ga2", "space_group": "P-3m1", "property": "Bader charges", "method": {"name": "r²SCAN, with Bader's analysis of the density", "program": "our DFT code", "known_error": "In our tests on over 100 crystals, our DFT code's and VASP's mean charges of an element differed by 0.01 e in the median, and by about 0.3 e at most, in perchlorates, where our DFT code's match a calculation with all the electrons."}, "notes": ["A Bader charge is not an oxidation state: in a salt it's usually smaller, and in an alloy it also counts how the atoms share the space.", "Our own script averages the atoms' charges, and gives any maximum of the density on a bond between two like atoms of a non-metal or metalloid to those atoms.", "Electrons between the atoms, as in an electride, count as an atom's unless the density has a maximum there.", "The values leave out spin–orbit coupling."], "structure": {"cell": {"a": 4.388, "c": 7.06}, "sites": [["La", "1a", 0, 0, 0], ["Mg", "1b", 0, 0, 0.5], ["Pt", "2d", "1/3", "2/3", 0.2996], ["Ga", "2d", "1/3", "2/3", 0.6902]], "relaxed_in": "r²SCAN", "starting_structure": "a calculated one from the Alexandria database"}, "values": {"mean_charges_e": {"La": 1.67, "Mg": 1.62, "Pt": -1.77, "Ga": 0.13}, "mean_basin_volumes_Å3": {"La": 22.2, "Mg": 5.6, "Pt": 28.3, "Ga": 16.7}}, "ground_state": {"method": "r²SCAN", "program": "our DFT code", "energy_above_hull_meV_per_atom": 0, "magnetic_order": "none"}, "run_times": {"this_property": ["Our DFT code, r²SCAN single point with Bader charges (6 atoms, 847 k-points): 19 s on 4 vCPUs (AMD EPYC)."]}}